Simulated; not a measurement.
{"material": "amorphous Tm₀.₇Sc₀.₃O₁.₅ on GaN", "family": "amorphous insulators on GaN and silicon carbide", "design": {"channel": "GaN", "host": "Tm", "guest": "Sc", "share": 0.3, "nitrogen": 0}, "what": "one periodic stack of amorphous Tm₀.₇Sc₀.₃O₁.₅ and GaN(0001), with two interfaces", "formula": "Ga120Sc12Tm28H18N120O69", "method": "Quenched from the melt with the learned potential PET-MAD, and partly relaxed in r²SCAN (our DFT code) with the channel's inner planes held. The barriers use this stack's line-up, HSE06 edges for the channel, and dielectric-dependent PBE0 edges for the vibrating glass. The channel is two mirrored halves, whose backs are capped with hydrogen and face each other across a gap.", "check_against_measurements": {"summary": "Barriers for holes were compared with 18 photoemission values from three groups, mostly of simple oxides on GaN. A change of insulator within one group's values was 0.63 eV off, against 1.03 eV for predicting no change, but among the metal oxides alone it was hardly better than predicting no change. Barriers for electrons failed the same check (1.6 eV off, no better than no change), and oxynitrides, the interface's own dipole and the other properties are unchecked.", "properties": {"barrier for holes": {"bar": "missed, with an error in a change of 0.63 eV, where 0.5 was allowed and predicting no change gives 1.03", "least_change_taken_as_resolved": "0.65 eV"}}, "failed": {"barrier for electrons": "an error in a change of 1.63 eV, against a bar of 0.50 and 1.60 for predicting no change"}}, "known_limit": "Against 12 measured cases on GaN and SiC, ten of this method's conduction edges were within about 0.8 eV, as often high as low. MgO's was about 3 eV too low, and that of an oxide of Al and Ti 1.5 eV too high. So a change in the barrier for electrons between insulators was no better than predicting none. Where our DFT code holds a lanthanide's 4f shell in the core, it uses pslibrary's PAW files with an added f projector. That projector was set by agreement with VASP, so a repeat in VASP isn't wholly independent.", "caveats": ["The learned potential treated Tm as Lu. DFT has Tm with its 4f shell in the core, so the edges leave out any 4f levels.", "By our own rule, a cell is partly crystallised if its cations' strongest Bragg peak is over half a perfect crystal's. Glassy ones have 0.15 to 0.4 of it, and some lie between.", "The hybrid's gaps of these glasses can miss those of real films by about 2 eV either way. Silica's is 9.9 eV against a measured 8.9 (Afanas'ev and Stesmans, 2000), and MgO's barriers on GaN are 2.3 eV for holes and 0.1 for electrons, against a measured 1.2 and 2.8 (Supardan and colleagues, 2019)."], "quench_ps": 13.8, "partly_crystallised": false, "strongest_bragg_peak_of_the_cations": 0.438, "barriers_ev": {"electrons": 1.899, "holes": 0.801}, "r2scan_gap_at_one_k_point_ev": 2.272, "largest_force_left_ev_angstrom": 0.16, "structure_from_learned_potential": {"lattice_angstrom": [[9.567, 5.524, 0.0], [-9.567, 5.524, 0.0], [0.0, 0.0, 44.797]], "sites_fractional": [["Ga", 0.0009, 0.4992, 0.6256], ["Ga", 0.167, 0.8319, 0.6257], ["Ga", 0.0004, 0.9988, 0.6265], ["Ga", 0.1683, 0.3334, 0.6253], ["Ga", 0.3332, 0.6662, 0.6251], ["Ga", 0.337, 0.1668, 0.6266], ["Ga", 0.5018, 0.4955, 0.6257], ["Ga", 0.6654, 0.8303, 0.6249], ["Ga", 0.5029, 0.999, 0.6258], ["Ga", 0.6677, 0.3331, 0.6263], ["Ga", 0.8347, 0.667, 0.626], ["Ga", 0.8364, 0.1655, 0.6264], ["N", 0.1661, 0.6656, 0.6116], ["N", 0.3345, 0.9991, 0.6124], ["N", 0.1685, 0.1649, 0.6125], ["N", 0.3357, 0.4994, 0.6119], ["N", 0.4999, 0.8324, 0.6113], ["N", 0.5015, 0.3303, 0.6116], ["N", 0.6676, 0.664, 0.6117], ["N", 0.8342, 0.9985, 0.6122], ["N", 0.6703, 0.1676, 0.6124], ["N", 0.834, 0.4993, 0.6121], ["N", 0.0014, 0.8339, 0.6119], ["N", 0.0005, 0.3327, 0.6117], ["Ga", 0.1665, 0.6666, 0.568], ["Ga", 0.3335, 0.0, 0.5685], ["Ga", 0.167, 0.1661, 0.5685], ["Ga", 0.3338, 0.4999, 0.5682], ["Ga", 0.4999, 0.8334, 0.5679], ["Ga", 0.5002, 0.3328, 0.5681], ["Ga", 0.6669, 0.6661, 0.5681], ["Ga", 0.8337, 0.0001, 0.5683], ["Ga", 0.6674, 0.1671, 0.5685], ["Ga", 0.8333, 0.4998, 0.5683], ["Ga", 0.0002, 0.8335, 0.5683], ["Ga", 0.9999, 0.3332, 0.5681], ["N", 0.0, 0.5, 0.5541], ["N", 0.1667, 0.8333, 0.5541], ["N", 0.0, 0.0, 0.5541], ["N", 0.1667, 0.3333, 0.5541], ["N", 0.3333, 0.6667, 0.5541], ["N", 0.3333, 0.1667, 0.5541], ["N", 0.5, 0.5, 0.5541], ["N", 0.6667, 0.8333, 0.5541], ["N", 0.5, 0.0, 0.5541], ["N", 0.6667, 0.3333, 0.5541], ["N", 0.8333, 0.6667, 0.5541], ["N", 0.8333, 0.1667, 0.5541], ["Ga", 0.0, 0.5, 0.5104], ["Ga", 0.1667, 0.8333, 0.5104], ["Ga", 0.0, 0.0, 0.5104], ["Ga", 0.1667, 0.3333, 0.5104], ["Ga", 0.3333, 0.6667, 0.5104], ["Ga", 0.3333, 0.1667, 0.5104], ["Ga", 0.5, 0.5, 0.5104], ["Ga", 0.6667, 0.8333, 0.5104], ["Ga", 0.5, 0.0, 0.5104], ["Ga", 0.6667, 0.3333, 0.5104], ["Ga", 0.8333, 0.6667, 0.5104], ["Ga", 0.8333, 0.1667, 0.5104], ["N", 0.1667, 0.6667, 0.4961], ["N", 0.3333, 1.0, 0.4961], ["N", 0.1667, 0.1667, 0.4961], ["N", 0.3333, 0.5, 0.4961], ["N", 0.5, 0.8333, 0.4961], ["N", 0.5, 0.3333, 0.4961], ["N", 0.6667, 0.6667, 0.4961], ["N", 0.8333, 1.0, 0.4961], ["N", 0.6667, 0.1667, 0.4961], ["N", 0.8333, 0.5, 0.4961], ["N", 0.0, 0.8333, 0.4961], ["N", 1.0, 0.3333, 0.4961], ["Ga", 0.1667, 0.6667, 0.4524], ["Ga", 0.3333, 1.0, 0.4524], ["Ga", 0.1667, 0.1667, 0.4524], ["Ga", 0.3333, 0.5, 0.4524], ["Ga", 0.5, 0.8333, 0.4524], ["Ga", 0.5, 0.3333, 0.4524], ["Ga", 0.6667, 0.6667, 0.4524], ["Ga", 0.8333, 1.0, 0.4524], ["Ga", 0.6667, 0.1667, 0.4524], ["Ga", 0.8333, 0.5, 0.4524], ["Ga", 0.0, 0.8333, 0.4524], ["Ga", 1.0, 0.3333, 0.4524], ["N", 0.0, 0.5, 0.4381], ["N", 0.1667, 0.8333, 0.4381], ["N", 0.0, 0.0, 0.4381], ["N", 0.1667, 0.3333, 0.4381], ["N", 0.3333, 0.6667, 0.4381], ["N", 0.3333, 0.1667, 0.4381], ["N", 0.5, 0.5, 0.4381], ["N", 0.6667, 0.8333, 0.4381], ["N", 0.5, 0.0, 0.4381], ["N", 0.6667, 0.3333, 0.4381], ["N", 0.8333, 0.6667, 0.4381], ["N", 0.8333, 0.1667, 0.4381], ["Ga", 0.0, 0.5, 0.3944], ["Ga", 0.1667, 0.8333, 0.3944], ["Ga", 0.0, 0.0, 0.3944], ["Ga", 0.1667, 0.3333, 0.3944], ["Ga", 0.3333, 0.6667, 0.3944], ["Ga", 0.3333, 0.1667, 0.3944], ["Ga", 0.5, 0.5, 0.3944], ["Ga", 0.6667, 0.8333, 0.3944], ["Ga", 0.5, 0.0, 0.3944], ["Ga", 0.6667, 0.3333, 0.3944], ["Ga", 0.8333, 0.6667, 0.3944], ["Ga", 0.8333, 0.1667, 0.3944], ["N", 0.1667, 0.6667, 0.3801], ["N", 0.3333, 1.0, 0.3801], ["N", 0.1667, 0.1667, 0.3801], ["N", 0.3333, 0.5, 0.3801], ["N", 0.5, 0.8333, 0.3801], ["N", 0.5, 0.3333, 0.3801], ["N", 0.6667, 0.6667, 0.3801], ["N", 0.8333, 1.0, 0.3801], ["N", 0.6667, 0.1667, 0.3801], ["N", 0.8333, 0.5, 0.3801], ["N", 0.0, 0.8333, 0.3801], ["N", 1.0, 0.3333, 0.3801], ["H", 0.3333, 1.0, 0.3574], ["H", 0.1667, 0.1667, 0.3574], ["H", 0.3333, 0.5, 0.3574], ["H", 0.5, 0.8333, 0.3574], ["H", 0.6667, 0.6667, 0.3574], ["H", 0.6667, 0.1667, 0.3574], ["H", 0.8333, 0.5, 0.3574], ["H", 0.0, 0.8333, 0.3574], ["H", 1.0, 0.3333, 0.3574], ["Ga", 0.9973, 0.507, 0.9986], ["Ga", 0.1637, 0.8365, 0.9998], ["Ga", 0.0023, 0.0055, 0.9997], ["Ga", 0.1638, 0.337, 0.9995], ["Ga", 0.328, 0.6714, 0.0006], ["Ga", 0.3337, 0.176, 0.9988], ["Ga", 0.497, 0.5068, 0.0008], ["Ga", 0.6644, 0.8351, 0.0008], ["Ga", 0.497, 0.0044, 0.9999], ["Ga", 0.6648, 0.3417, 0.9969], ["Ga", 0.8322, 0.6676, 0.0014], ["Ga", 0.8298, 0.1687, 0.0086], ["N", 0.1618, 0.6692, 0.0146], ["N", 0.3311, 0.0067, 0.0137], ["N", 0.1663, 0.1726, 0.0139], ["N", 0.3277, 0.5037, 0.0146], ["N", 0.498, 0.8372, 0.0142], ["N", 0.4996, 0.3392, 0.0139], ["N", 0.6653, 0.6701, 0.015], ["N", 0.8329, 0.0026, 0.0149], ["N", 0.6641, 0.1733, 0.0136], ["N", 0.8309, 0.5, 0.0144], ["N", 0.9988, 0.8381, 0.0146], ["N", 0.9973, 0.3382, 0.0138], ["Ga", 0.166, 0.6671, 0.058], ["Ga", 0.3324, 0.0009, 0.0575], ["Ga", 0.1673, 0.1674, 0.0577], ["Ga", 0.333, 0.5006, 0.058], ["Ga", 0.4996, 0.8336, 0.0579], ["Ga", 0.5, 0.3338, 0.0575], ["Ga", 0.6666, 0.6666, 0.0583], ["Ga", 0.8337, 0.9982, 0.059], ["Ga", 0.6639, 0.1678, 0.0585], ["Ga", 0.8329, 0.4994, 0.0577], ["Ga", 0.0003, 0.8338, 0.058], ["Ga", 0.0022, 0.3363, 0.0586], ["N", 0.0, 0.5, 0.0723], ["N", 0.1667, 0.8333, 0.0723], ["N", 0.0, 0.0, 0.0723], ["N", 0.1667, 0.3333, 0.0723], ["N", 0.3333, 0.6667, 0.0723], ["N", 0.3333, 0.1667, 0.0723], ["N", 0.5, 0.5, 0.0723], ["N", 0.6667, 0.8333, 0.0723], ["N", 0.5, 0.0, 0.0723], ["N", 0.6667, 0.3333, 0.0723], ["N", 0.8333, 0.6667, 0.0723], ["N", 0.8333, 0.1667, 0.0723], ["Ga", 0.0, 0.5, 0.116], ["Ga", 0.1667, 0.8333, 0.116], ["Ga", 0.0, 0.0, 0.116], ["Ga", 0.1667, 0.3333, 0.116], ["Ga", 0.3333, 0.6667, 0.116], ["Ga", 0.3333, 0.1667, 0.116], ["Ga", 0.5, 0.5, 0.116], ["Ga", 0.6667, 0.8333, 0.116], ["Ga", 0.5, 0.0, 0.116], ["Ga", 0.6667, 0.3333, 0.116], ["Ga", 0.8333, 0.6667, 0.116], ["Ga", 0.8333, 0.1667, 0.116], ["N", 0.1667, 0.6667, 0.1302], ["N", 0.3333, 1.0, 0.1302], ["N", 0.1667, 0.1667, 0.1302], ["N", 0.3333, 0.5, 0.1302], ["N", 0.5, 0.8333, 0.1302], ["N", 0.5, 0.3333, 0.1302], ["N", 0.6667, 0.6667, 0.1302], ["N", 0.8333, 1.0, 0.1302], ["N", 0.6667, 0.1667, 0.1302], ["N", 0.8333, 0.5, 0.1302], ["N", 0.0, 0.8333, 0.1302], ["N", 1.0, 0.3333, 0.1302], ["Ga", 0.1667, 0.6667, 0.1739], ["Ga", 0.3333, 1.0, 0.1739], ["Ga", 0.1667, 0.1667, 0.1739], ["Ga", 0.3333, 0.5, 0.1739], ["Ga", 0.5, 0.8333, 0.1739], ["Ga", 0.5, 0.3333, 0.1739], ["Ga", 0.6667, 0.6667, 0.1739], ["Ga", 0.8333, 1.0, 0.1739], ["Ga", 0.6667, 0.1667, 0.1739], ["Ga", 0.8333, 0.5, 0.1739], ["Ga", 0.0, 0.8333, 0.1739], ["Ga", 1.0, 0.3333, 0.1739], ["N", 0.0, 0.5, 0.1882], ["N", 0.1667, 0.8333, 0.1882], ["N", 0.0, 0.0, 0.1882], ["N", 0.1667, 0.3333, 0.1882], ["N", 0.3333, 0.6667, 0.1882], ["N", 0.3333, 0.1667, 0.1882], ["N", 0.5, 0.5, 0.1882], ["N", 0.6667, 0.8333, 0.1882], ["N", 0.5, 0.0, 0.1882], ["N", 0.6667, 0.3333, 0.1882], ["N", 0.8333, 0.6667, 0.1882], ["N", 0.8333, 0.1667, 0.1882], ["Ga", 0.0, 0.5, 0.2319], ["Ga", 0.1667, 0.8333, 0.2319], ["Ga", 0.0, 0.0, 0.2319], ["Ga", 0.1667, 0.3333, 0.2319], ["Ga", 0.3333, 0.6667, 0.2319], ["Ga", 0.3333, 0.1667, 0.2319], ["Ga", 0.5, 0.5, 0.2319], ["Ga", 0.6667, 0.8333, 0.2319], ["Ga", 0.5, 0.0, 0.2319], ["Ga", 0.6667, 0.3333, 0.2319], ["Ga", 0.8333, 0.6667, 0.2319], ["Ga", 0.8333, 0.1667, 0.2319], ["N", 0.1667, 0.6667, 0.2462], ["N", 0.3333, 1.0, 0.2462], ["N", 0.1667, 0.1667, 0.2462], ["N", 0.3333, 0.5, 0.2462], ["N", 0.5, 0.8333, 0.2462], ["N", 0.5, 0.3333, 0.2462], ["N", 0.6667, 0.6667, 0.2462], ["N", 0.8333, 1.0, 0.2462], ["N", 0.6667, 0.1667, 0.2462], ["N", 0.8333, 0.5, 0.2462], ["N", 0.0, 0.8333, 0.2462], ["N", 1.0, 0.3333, 0.2462], ["H", 0.3333, 1.0, 0.269], ["H", 0.1667, 0.1667, 0.269], ["H", 0.3333, 0.5, 0.269], ["H", 0.5, 0.8333, 0.269], ["H", 0.6667, 0.6667, 0.269], ["H", 0.6667, 0.1667, 0.269], ["H", 0.8333, 0.5, 0.269], ["H", 0.0, 0.8333, 0.269], ["H", 1.0, 0.3333, 0.269], ["O", 0.3081, 0.0043, 0.7797], ["O", 0.2016, 0.0397, 0.9046], ["Sc", 0.1775, 0.5341, 0.8107], ["Tm", 0.0316, 0.0099, 0.7576], ["O", 0.8941, 0.7785, 0.8431], ["Sc", 0.7962, 0.0122, 0.8811], ["O", 0.3193, 0.6764, 0.9591], ["Tm", 0.9887, 0.5011, 0.7524], ["O", 0.9557, 0.4764, 0.829], ["O", 0.8554, 0.8749, 0.8939], ["O", 0.9894, 0.8131, 0.7747], ["Tm", 0.3468, 0.9956, 0.6933], ["O", 0.0205, 0.1788, 0.7235], ["O", 0.5119, 0.0124, 0.6666], ["O", 0.7092, 0.0454, 0.7243], ["O", 0.9959, 0.5077, 0.957], ["O", 0.1517, 0.3194, 0.6662], ["O", 0.1771, 0.2048, 0.7789], ["O", 0.0099, 0.7013, 0.9055], ["Tm", 0.9699, 0.6838, 0.8152], ["O", 0.1464, 0.4957, 0.9066], ["O", 0.4752, 0.5146, 0.9602], ["O", 0.6331, 0.6555, 0.7842], ["O", 0.0039, 0.4971, 0.6677], ["O", 0.3088, 0.6531, 0.8422], ["Sc", 0.004, 0.831, 0.6922], ["O", 0.7112, 0.5159, 0.8299], ["Sc", 0.2128, 0.367, 0.7532], ["Tm", 0.0599, 0.8811, 0.8736], ["Tm", 0.3253, 0.0063, 0.9356], ["O", 0.3222, 0.3668, 0.909], ["O", 0.5376, 0.924, 0.7791], ["O", 0.157, 0.0781, 0.8417], ["Sc", 0.3185, 0.5176, 0.9362], ["O", 0.504, 0.4847, 0.6668], ["O", 0.5909, 0.7234, 0.7274], ["O", 0.0414, 0.3636, 0.7753], ["Tm", 0.508, 0.389, 0.9313], ["Tm", 0.5016, 0.7264, 0.7673], ["O", 0.8374, 0.6653, 0.961], ["O", 0.7296, 0.2041, 0.7874], ["Tm", 0.772, 0.6671, 0.751], ["Tm", 0.514, 0.4623, 0.8063], ["O", 0.6729, 0.3428, 0.6685], ["Sc", 0.5082, 0.3523, 0.699], ["Sc", 0.1568, 0.6866, 0.9279], ["O", 0.9972, 0.9914, 0.6688], ["O", 0.4391, 0.6661, 0.9035], ["Tm", 0.1451, 0.1705, 0.9265], ["Tm", 0.696, 0.6687, 0.8629], ["Tm", 0.1797, 0.1775, 0.693], ["Tm", 0.4469, 0.8405, 0.8673], ["Tm", 0.7984, 0.9585, 0.6962], ["Tm", 0.6752, 0.0117, 0.8165], ["Tm", 0.0566, 0.1675, 0.8201], ["Tm", 0.4891, 0.6443, 0.6879], ["Sc", 0.7424, 0.3791, 0.8085], ["O", 0.9762, 0.189, 0.904], ["Tm", 0.1813, 0.8299, 0.7552], ["O", 0.329, 0.6645, 0.6664], ["Sc", 0.1831, 0.6625, 0.693], ["O", 0.1655, 0.9891, 0.7196], ["O", 0.6732, 0.5478, 0.9044], ["O", 0.6764, 0.8439, 0.9598], ["O", 0.8839, 0.0391, 0.7858], ["O", 0.1691, 0.8286, 0.6678], ["O", 0.3357, 0.1913, 0.9569], ["O", 0.6535, 0.8158, 0.6658], ["O", 0.3397, 0.3452, 0.72], ["O", 0.5077, 0.1698, 0.7205], ["O", 0.3346, 0.5232, 0.7819], ["Sc", 0.0132, 0.3384, 0.6915], ["O", 0.6598, 0.3609, 0.9563], ["O", 0.3097, 0.8196, 0.7205], ["O", 0.8818, 0.8585, 0.7233], ["O", 0.1522, 0.4959, 0.7198], ["O", 0.0059, 0.6635, 0.7185], ["O", 0.684, 0.4989, 0.7184], ["O", 0.1441, 0.3702, 0.8404], ["O", 0.8558, 0.3644, 0.9033], ["O", 0.4983, 0.0094, 0.9593], ["O", 0.8302, 0.5215, 0.7757], ["Tm", 0.8584, 0.1746, 0.7568], ["O", 0.5283, 0.2759, 0.7971], ["Tm", 0.5206, 0.1136, 0.7671], ["Tm", 0.8384, 0.8289, 0.939], ["O", 0.8621, 0.1504, 0.8451], ["O", 0.3466, 0.1729, 0.6688], ["O", 0.4849, 0.5184, 0.8476], ["O", 0.0, 0.011, 0.9587], ["Tm", 0.8314, 0.5224, 0.9263], ["Sc", 0.9874, 0.3462, 0.9306], ["Sc", 0.833, 0.5073, 0.6913], ["O", 0.6251, 0.9777, 0.8997], ["O", 0.1462, 0.3394, 0.9581], ["O", 0.6504, 0.8572, 0.8495], ["O", 0.8432, 0.162, 0.6685], ["O", 0.8575, 0.6713, 0.667], ["Tm", 0.5127, 0.8494, 0.9352], ["O", 0.1381, 0.6572, 0.7822], ["Tm", 0.318, 0.4987, 0.8706], ["O", 0.1733, 0.8354, 0.959], ["Tm", 0.6745, 0.1686, 0.6935], ["Tm", 0.9638, 0.3554, 0.8649], ["Tm", 0.3137, 0.031, 0.8259], ["O", 0.1653, 0.8293, 0.8393], ["O", 0.8558, 0.3429, 0.7185], ["O", 0.4974, 0.0143, 0.838], ["O", 0.3289, 0.8466, 0.9078]]}, "structure_after_r2scan": {"lattice_angstrom": [[9.567, 5.524, 0.0], [-9.567, 5.524, 0.0], [0.0, 0.0, 44.797]], "sites_fractional": [["Ga", 0.002, 0.4995, 0.6254], ["Ga", 0.166, 0.832, 0.6256], ["Ga", 0.9998, 0.998, 0.6261], ["Ga", 0.1713, 0.3355, 0.6256], ["Ga", 0.3358, 0.6682, 0.625], ["Ga", 0.3375, 0.1679, 0.6267], ["Ga", 0.5047, 0.4991, 0.6269], ["Ga", 0.6658, 0.8302, 0.6262], ["Ga", 0.5031, 0.9983, 0.6255], ["Ga", 0.6679, 0.3328, 0.6262], ["Ga", 0.8347, 0.6663, 0.6257], ["Ga", 0.8379, 0.166, 0.6257], ["N", 0.1668, 0.6665, 0.6115], ["N", 0.3343, 0.9996, 0.6124], ["N", 0.1692, 0.1665, 0.6126], ["N", 0.3381, 0.5008, 0.6119], ["N", 0.501, 0.8331, 0.611], ["N", 0.5023, 0.3318, 0.6119], ["N", 0.6686, 0.6642, 0.6117], ["N", 0.8345, 0.9985, 0.612], ["N", 0.6705, 0.1675, 0.6121], ["N", 0.8347, 0.4985, 0.612], ["N", 0.001, 0.833, 0.6115], ["N", 0.0042, 0.3343, 0.6116], ["Ga", 0.1666, 0.6668, 0.5682], ["Ga", 0.3335, 0.0002, 0.5687], ["Ga", 0.1671, 0.1666, 0.5687], ["Ga", 0.3344, 0.5002, 0.5685], ["Ga", 0.5003, 0.8335, 0.5681], ["Ga", 0.5003, 0.3333, 0.5685], ["Ga", 0.6667, 0.6661, 0.5685], ["Ga", 0.8333, 0.9995, 0.5685], ["Ga", 0.6673, 0.1671, 0.5685], ["Ga", 0.8334, 0.4998, 0.5684], ["Ga", 0.0, 0.8333, 0.5682], ["Ga", 0.0006, 0.3335, 0.5682], ["N", 0.0, 0.5, 0.5541], ["N", 0.1667, 0.8333, 0.5541], ["N", 0.0, 0.0, 0.5541], ["N", 0.1667, 0.3333, 0.5541], ["N", 0.3333, 0.6667, 0.5541], ["N", 0.3333, 0.1667, 0.5541], ["N", 0.5, 0.5, 0.5541], ["N", 0.6667, 0.8333, 0.5541], ["N", 0.5, 0.0, 0.5541], ["N", 0.6667, 0.3333, 0.5541], ["N", 0.8333, 0.6667, 0.5541], ["N", 0.8333, 0.1667, 0.5541], ["Ga", 0.0, 0.5, 0.5104], ["Ga", 0.1667, 0.8333, 0.5104], ["Ga", 0.0, 0.0, 0.5104], ["Ga", 0.1667, 0.3333, 0.5104], ["Ga", 0.3333, 0.6667, 0.5104], ["Ga", 0.3333, 0.1667, 0.5104], ["Ga", 0.5, 0.5, 0.5104], ["Ga", 0.6667, 0.8333, 0.5104], ["Ga", 0.5, 0.0, 0.5104], ["Ga", 0.6667, 0.3333, 0.5104], ["Ga", 0.8333, 0.6667, 0.5104], ["Ga", 0.8333, 0.1667, 0.5104], ["N", 0.1667, 0.6667, 0.4961], ["N", 0.3333, 1.0, 0.4961], ["N", 0.1667, 0.1667, 0.4961], ["N", 0.3333, 0.5, 0.4961], ["N", 0.5, 0.8333, 0.4961], ["N", 0.5, 0.3333, 0.4961], ["N", 0.6667, 0.6667, 0.4961], ["N", 0.8333, 1.0, 0.4961], ["N", 0.6667, 0.1667, 0.4961], ["N", 0.8333, 0.5, 0.4961], ["N", 0.0, 0.8333, 0.4961], ["N", 1.0, 0.3333, 0.4961], ["Ga", 0.1667, 0.6667, 0.4524], ["Ga", 0.3333, 1.0, 0.4524], ["Ga", 0.1667, 0.1667, 0.4524], ["Ga", 0.3333, 0.5, 0.4524], ["Ga", 0.5, 0.8333, 0.4524], ["Ga", 0.5, 0.3333, 0.4524], ["Ga", 0.6667, 0.6667, 0.4524], ["Ga", 0.8333, 1.0, 0.4524], ["Ga", 0.6667, 0.1667, 0.4524], ["Ga", 0.8333, 0.5, 0.4524], ["Ga", 0.0, 0.8333, 0.4524], ["Ga", 1.0, 0.3333, 0.4524], ["N", 0.0, 0.5, 0.4381], ["N", 0.1667, 0.8333, 0.4381], ["N", 0.0, 0.0, 0.4381], ["N", 0.1667, 0.3333, 0.4381], ["N", 0.3333, 0.6667, 0.4381], ["N", 0.3333, 0.1667, 0.4381], ["N", 0.5, 0.5, 0.4381], ["N", 0.6667, 0.8333, 0.4381], ["N", 0.5, 0.0, 0.4381], ["N", 0.6667, 0.3333, 0.4381], ["N", 0.8333, 0.6667, 0.4381], ["N", 0.8333, 0.1667, 0.4381], ["Ga", 0.0, 0.5, 0.3944], ["Ga", 0.1667, 0.8333, 0.3944], ["Ga", 0.0, 0.0, 0.3944], ["Ga", 0.1667, 0.3333, 0.3944], ["Ga", 0.3333, 0.6667, 0.3944], ["Ga", 0.3333, 0.1667, 0.3944], ["Ga", 0.5, 0.5, 0.3944], ["Ga", 0.6667, 0.8333, 0.3944], ["Ga", 0.5, 0.0, 0.3944], ["Ga", 0.6667, 0.3333, 0.3944], ["Ga", 0.8333, 0.6667, 0.3944], ["Ga", 0.8333, 0.1667, 0.3944], ["N", 0.1667, 0.6667, 0.3801], ["N", 0.3333, 1.0, 0.3801], ["N", 0.1667, 0.1667, 0.3801], ["N", 0.3333, 0.5, 0.3801], ["N", 0.5, 0.8333, 0.3801], ["N", 0.5, 0.3333, 0.3801], ["N", 0.6667, 0.6667, 0.3801], ["N", 0.8333, 1.0, 0.3801], ["N", 0.6667, 0.1667, 0.3801], ["N", 0.8333, 0.5, 0.3801], ["N", 0.0, 0.8333, 0.3801], ["N", 1.0, 0.3333, 0.3801], ["H", 0.3333, 1.0, 0.3574], ["H", 0.1667, 0.1667, 0.3574], ["H", 0.3333, 0.5, 0.3574], ["H", 0.5, 0.8333, 0.3574], ["H", 0.6667, 0.6667, 0.3574], ["H", 0.6667, 0.1667, 0.3574], ["H", 0.8333, 0.5, 0.3574], ["H", 0.0, 0.8333, 0.3574], ["H", 1.0, 0.3333, 0.3574], ["Ga", 0.9979, 0.5048, 0.9988], ["Ga", 0.1643, 0.8337, 0.9997], ["Ga", 0.0024, 0.0021, 0.9997], ["Ga", 0.1645, 0.3341, 0.9998], ["Ga", 0.3284, 0.6685, 0.0006], ["Ga", 0.3344, 0.1732, 0.9987], ["Ga", 0.4976, 0.5041, 0.0008], ["Ga", 0.6657, 0.8326, 0.0009], ["Ga", 0.4982, 0.0016, 1.0], ["Ga", 0.6652, 0.3393, 0.997], ["Ga", 0.8332, 0.6649, 0.0018], ["Ga", 0.8302, 0.1666, 0.0085], ["N", 0.1627, 0.6671, 0.0148], ["N", 0.332, 0.0042, 0.0138], ["N", 0.1666, 0.1696, 0.0141], ["N", 0.3285, 0.5012, 0.0147], ["N", 0.499, 0.8343, 0.0144], ["N", 0.5001, 0.3371, 0.014], ["N", 0.6661, 0.6674, 0.0151], ["N", 0.8338, 0.0008, 0.015], ["N", 0.6646, 0.1712, 0.0139], ["N", 0.8316, 0.4972, 0.0148], ["N", 0.9999, 0.8358, 0.0148], ["N", 0.9982, 0.3361, 0.014], ["Ga", 0.166, 0.667, 0.0579], ["Ga", 0.3324, 0.0006, 0.0573], ["Ga", 0.1673, 0.1671, 0.0575], ["Ga", 0.333, 0.5004, 0.0579], ["Ga", 0.4995, 0.8332, 0.0578], ["Ga", 0.5, 0.3336, 0.0573], ["Ga", 0.6665, 0.6662, 0.0582], ["Ga", 0.8338, 0.9981, 0.0589], ["Ga", 0.664, 0.1678, 0.0583], ["Ga", 0.8329, 0.499, 0.0577], ["Ga", 0.0005, 0.8336, 0.0579], ["Ga", 0.0022, 0.3363, 0.0584], ["N", 0.0, 0.5, 0.0723], ["N", 0.1667, 0.8333, 0.0723], ["N", 0.0, 0.0, 0.0723], ["N", 0.1667, 0.3333, 0.0723], ["N", 0.3333, 0.6667, 0.0723], ["N", 0.3333, 0.1667, 0.0723], ["N", 0.5, 0.5, 0.0723], ["N", 0.6667, 0.8333, 0.0723], ["N", 0.5, 0.0, 0.0723], ["N", 0.6667, 0.3333, 0.0723], ["N", 0.8333, 0.6667, 0.0723], ["N", 0.8333, 0.1667, 0.0723], ["Ga", 0.0, 0.5, 0.116], ["Ga", 0.1667, 0.8333, 0.116], ["Ga", 0.0, 0.0, 0.116], ["Ga", 0.1667, 0.3333, 0.116], ["Ga", 0.3333, 0.6667, 0.116], ["Ga", 0.3333, 0.1667, 0.116], ["Ga", 0.5, 0.5, 0.116], ["Ga", 0.6667, 0.8333, 0.116], ["Ga", 0.5, 0.0, 0.116], ["Ga", 0.6667, 0.3333, 0.116], ["Ga", 0.8333, 0.6667, 0.116], ["Ga", 0.8333, 0.1667, 0.116], ["N", 0.1667, 0.6667, 0.1302], ["N", 0.3333, 1.0, 0.1302], ["N", 0.1667, 0.1667, 0.1302], ["N", 0.3333, 0.5, 0.1302], ["N", 0.5, 0.8333, 0.1302], ["N", 0.5, 0.3333, 0.1302], ["N", 0.6667, 0.6667, 0.1302], ["N", 0.8333, 1.0, 0.1302], ["N", 0.6667, 0.1667, 0.1302], ["N", 0.8333, 0.5, 0.1302], ["N", 0.0, 0.8333, 0.1302], ["N", 1.0, 0.3333, 0.1302], ["Ga", 0.1667, 0.6667, 0.1739], ["Ga", 0.3333, 1.0, 0.1739], ["Ga", 0.1667, 0.1667, 0.1739], ["Ga", 0.3333, 0.5, 0.1739], ["Ga", 0.5, 0.8333, 0.1739], ["Ga", 0.5, 0.3333, 0.1739], ["Ga", 0.6667, 0.6667, 0.1739], ["Ga", 0.8333, 1.0, 0.1739], ["Ga", 0.6667, 0.1667, 0.1739], ["Ga", 0.8333, 0.5, 0.1739], ["Ga", 0.0, 0.8333, 0.1739], ["Ga", 1.0, 0.3333, 0.1739], ["N", 0.0, 0.5, 0.1882], ["N", 0.1667, 0.8333, 0.1882], ["N", 0.0, 0.0, 0.1882], ["N", 0.1667, 0.3333, 0.1882], ["N", 0.3333, 0.6667, 0.1882], ["N", 0.3333, 0.1667, 0.1882], ["N", 0.5, 0.5, 0.1882], ["N", 0.6667, 0.8333, 0.1882], ["N", 0.5, 0.0, 0.1882], ["N", 0.6667, 0.3333, 0.1882], ["N", 0.8333, 0.6667, 0.1882], ["N", 0.8333, 0.1667, 0.1882], ["Ga", 0.0, 0.5, 0.2319], ["Ga", 0.1667, 0.8333, 0.2319], ["Ga", 0.0, 0.0, 0.2319], ["Ga", 0.1667, 0.3333, 0.2319], ["Ga", 0.3333, 0.6667, 0.2319], ["Ga", 0.3333, 0.1667, 0.2319], ["Ga", 0.5, 0.5, 0.2319], ["Ga", 0.6667, 0.8333, 0.2319], ["Ga", 0.5, 0.0, 0.2319], ["Ga", 0.6667, 0.3333, 0.2319], ["Ga", 0.8333, 0.6667, 0.2319], ["Ga", 0.8333, 0.1667, 0.2319], ["N", 0.1667, 0.6667, 0.2462], ["N", 0.3333, 1.0, 0.2462], ["N", 0.1667, 0.1667, 0.2462], ["N", 0.3333, 0.5, 0.2462], ["N", 0.5, 0.8333, 0.2462], ["N", 0.5, 0.3333, 0.2462], ["N", 0.6667, 0.6667, 0.2462], ["N", 0.8333, 1.0, 0.2462], ["N", 0.6667, 0.1667, 0.2462], ["N", 0.8333, 0.5, 0.2462], ["N", 0.0, 0.8333, 0.2462], ["N", 1.0, 0.3333, 0.2462], ["H", 0.3333, 1.0, 0.269], ["H", 0.1667, 0.1667, 0.269], ["H", 0.3333, 0.5, 0.269], ["H", 0.5, 0.8333, 0.269], ["H", 0.6667, 0.6667, 0.269], ["H", 0.6667, 0.1667, 0.269], ["H", 0.8333, 0.5, 0.269], ["H", 0.0, 0.8333, 0.269], ["H", 1.0, 0.3333, 0.269], ["O", 0.3215, 0.9955, 0.7794], ["O", 0.2041, 0.0347, 0.9053], ["Sc", 0.1739, 0.5156, 0.8119], ["Tm", 0.0183, 0.9918, 0.7574], ["O", 0.9025, 0.7754, 0.8423], ["Sc", 0.7982, 0.0028, 0.8816], ["O", 0.3199, 0.6693, 0.9595], ["Tm", 0.006, 0.497, 0.7513], ["O", 0.9604, 0.4654, 0.8299], ["O", 0.8632, 0.87, 0.8933], ["O", 0.9915, 0.8013, 0.7755], ["Tm", 0.344, 0.9945, 0.6929], ["O", 0.0341, 0.1856, 0.7258], ["O", 0.5092, 0.01, 0.6662], ["O", 0.6912, 0.0405, 0.7266], ["O", 0.9965, 0.5014, 0.9574], ["O", 0.1731, 0.3358, 0.6674], ["O", 0.1738, 0.1792, 0.7799], ["O", 0.0124, 0.6951, 0.9059], ["Tm", 0.9792, 0.6747, 0.8164], ["O", 0.1449, 0.4863, 0.9072], ["O", 0.4749, 0.5086, 0.9604], ["O", 0.6242, 0.6352, 0.7798], ["O", 0.0022, 0.4955, 0.6675], ["O", 0.3138, 0.6403, 0.8416], ["Sc", 0.9892, 0.8292, 0.6917], ["O", 0.7209, 0.5147, 0.8272], ["Sc", 0.208, 0.3395, 0.7555], ["Tm", 0.0676, 0.8779, 0.8736], ["Tm", 0.3291, 0.0009, 0.9357], ["O", 0.3211, 0.3581, 0.9095], ["O", 0.5411, 0.9069, 0.7794], ["O", 0.1663, 0.0724, 0.8427], ["Sc", 0.3164, 0.51, 0.9362], ["O", 0.4956, 0.4763, 0.6675], ["O", 0.5066, 0.6841, 0.7251], ["O", 0.0449, 0.3535, 0.7756], ["Tm", 0.5094, 0.3854, 0.9309], ["Tm", 0.4752, 0.6972, 0.7704], ["O", 0.8417, 0.6585, 0.9618], ["O", 0.7327, 0.1915, 0.7882], ["Tm", 0.7858, 0.6433, 0.7535], ["Tm", 0.515, 0.4471, 0.8062], ["O", 0.6718, 0.3396, 0.6683], ["Sc", 0.5124, 0.3455, 0.6981], ["Sc", 0.1594, 0.68, 0.9277], ["O", 0.0113, 0.9913, 0.6672], ["O", 0.4365, 0.6559, 0.9038], ["Tm", 0.1439, 0.1623, 0.9271], ["Tm", 0.7031, 0.666, 0.862], ["Tm", 0.1698, 0.1649, 0.6928], ["Tm", 0.4463, 0.8296, 0.8671], ["Tm", 0.6844, 0.8579, 0.7084], ["Tm", 0.6814, 0.9984, 0.8162], ["Tm", 0.0569, 0.1526, 0.8211], ["Tm", 0.3721, 0.5356, 0.6932], ["Sc", 0.7487, 0.3675, 0.8087], ["O", 0.9738, 0.181, 0.9049], ["Tm", 0.1843, 0.8244, 0.7557], ["O", 0.316, 0.6574, 0.6655], ["Sc", 0.1759, 0.6679, 0.6912], ["O", 0.1534, 0.981, 0.7198], ["O", 0.6792, 0.551, 0.9055], ["O", 0.6792, 0.8379, 0.9602], ["O", 0.88, 0.0289, 0.786], ["O", 0.1627, 0.8271, 0.6675], ["O", 0.3359, 0.1859, 0.9573], ["O", 0.6489, 0.8103, 0.6654], ["O", 0.3387, 0.3454, 0.7193], ["O", 0.5084, 0.1664, 0.7193], ["O", 0.3283, 0.4902, 0.786], ["Sc", 0.0119, 0.3349, 0.6905], ["O", 0.6596, 0.3562, 0.9566], ["O", 0.304, 0.8194, 0.7196], ["O", 0.8558, 0.8344, 0.7249], ["O", 0.1668, 0.4991, 0.7174], ["O", 0.0003, 0.6562, 0.7189], ["O", 0.6854, 0.4898, 0.7188], ["O", 0.1436, 0.3556, 0.8419], ["O", 0.8543, 0.355, 0.9043], ["O", 0.5025, 0.0031, 0.9597], ["O", 0.8454, 0.5064, 0.7759], ["Tm", 0.8605, 0.1681, 0.7561], ["O", 0.5338, 0.2626, 0.7978], ["Tm", 0.5304, 0.0991, 0.7652], ["Tm", 0.8375, 0.8169, 0.9385], ["O", 0.8651, 0.1378, 0.8456], ["O", 0.3444, 0.1709, 0.6688], ["O", 0.4921, 0.5043, 0.8483], ["O", 0.9983, 0.0017, 0.9589], ["Tm", 0.834, 0.5165, 0.9265], ["Sc", 0.9863, 0.3383, 0.9316], ["Sc", 0.8342, 0.5039, 0.691], ["O", 0.6259, 0.9653, 0.8998], ["O", 0.1448, 0.3317, 0.9586], ["O", 0.6518, 0.8432, 0.85], ["O", 0.8529, 0.1816, 0.6666], ["O", 0.8554, 0.6647, 0.6666], ["Tm", 0.5142, 0.8406, 0.9354], ["O", 0.1543, 0.6505, 0.7819], ["Tm", 0.3232, 0.4867, 0.8706], ["O", 0.1768, 0.83, 0.9592], ["Tm", 0.6788, 0.1634, 0.692], ["Tm", 0.965, 0.3419, 0.8664], ["Tm", 0.3271, 0.0296, 0.8254], ["O", 0.1756, 0.8255, 0.8396], ["O", 0.8629, 0.3362, 0.7188], ["O", 0.5055, 0.0063, 0.8384], ["O", 0.3317, 0.84, 0.9082]]}, "definitions": "The barrier for holes is the channel's valence edge less the insulator's, and that for electrons is the insulator's conduction edge less the channel's. By our own rule, the glass's valence edge passes over one filled level for every 20 anions, which in oxides usually puts it 0.2 to 0.7 eV under the highest, and with nitrogen can put it further. Its conduction edge passes over up to as many empty levels that are spread over fewer than ten atoms.", "run_times": ["r²SCAN and HSE06 on the channel's crystal in our DFT code (4 atoms): 11 s on 16 vCPUs (Intel Xeon).", "melt, quench and vibrations of the glass with PET-MAD, 6 runs (100 atoms): 1,256 to 1,985 s each on 4 vCPUs (AMD EPYC, Intel Xeon).", "r²SCAN relaxation of the glass in our DFT code, 6 runs (100 atoms): 142 to 377 s each on 16 vCPUs (Intel Xeon).", "levels of the glass in our DFT code, once with HSE06 and twice with dielectric-dependent PBE0, 6 runs (100 atoms): 324 to 745 s each on 16 vCPUs (Intel Xeon).", "melt and quench of the insulator on the channel with PET-MAD, 10 runs (277 atoms): 905 to 1,553 s each on 16 vCPUs (AMD EPYC, Intel Xeon).", "r²SCAN relaxation of the stack in our DFT code, 10 runs (367 atoms): 356 to 975 s each on 16 vCPUs (Intel Xeon)."]}